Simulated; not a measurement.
{"formula": "BiCu3S4", "space_group": "I-42m", "property": "surface energy and work function", "of": {"face": "(0 0 1)", "termination": "half a plane of Cu, with 2 S at 1.20 Å beneath it as cut"}, "method": {"name": "r²SCAN on a slab", "program": "dft", "known_error": "In our r²SCAN tests, work functions were 0.2 eV too low on average and up to 0.7 (37 faces of 16 crystals), and five elements' mean surface energies within 21% of measurement; compounds' are untested."}, "notes": ["The surface stress is rough: in our test on one face of a metal, it went from 0.8 to 1.9 N/m with the mesh and the thickness.", "The cut leaves half of one plane on each side, and a face that ends in a whole plane can have very different values.", "The cut breaks 13.3 Cu–S (2.29 Å) bonds per nm², for the two new faces together.", "The slab is bare and stoichiometric. A learned potential (PET-OMat) chose its cut and starting positions, from which r²SCAN relaxed it. A reconstruction may have been missed, and no other thickness was tried.", "The values leave out spin–orbit coupling."], "caution": "Some of these results are doubtful; see the notes after them.", "values": {"surface_energy_J_per_m2": 0.5, "work_function_eV": 5.62, "tensile_surface_stress_averaged_over_directions_N_per_m": -0.1, "outer_atoms_move_out_from_slab_middle_A": {"Cu": -1.07}}, "structure": {"cell": {"a": 5.478, "c": 10.772}, "sites": [["Bi", "2a", 0, 0, 0], ["Cu", "2b", 0, 0, 0.5], ["Cu", "4d", 0, 0.5, 0.25], ["S", "8i", 0.2212, 0.2212, 0.3613]], "relaxed_in": "r²SCAN", "starting_structure": "a guess, made by putting other elements into another crystal's structure, and relaxing or resizing it with learned potentials", "slab": {"atoms": 24, "thickness_A": 16.2, "surface_cell": {"a": 5.48, "b": 5.48, "gamma": 90.0}}}, "ground_state": {"method": "r²SCAN", "program": "dft", "energy_above_hull_meV_per_atom": 35, "magnetic_order": "none"}, "notes_on_the_results": {"notes": ["Relaxing moves Cu atoms by up to 1.1 Å, so the values are of a face that has rearranged, and may no longer end as it was cut."]}, "run_times": {"this_property": ["The learned potential PET-OMat, first guess at the structure, which DFT may not use (8 atoms): 8 s on 4 vCPUs (AMD EPYC).", "The learned potential PET-OMat, screening and relaxations of candidate slabs, 3 runs (at most 112 atoms): from 52 s (1 face) to 6.1 min (12 faces) on 16 vCPUs (AMD EPYC), summing to 8.4 min.", "r²SCAN relaxation in a fixed cell, 4 runs (cell with vacuum): from 28 s (24 atoms, 49 k-points, 5 steps) to 3.7 min (48 atoms, 18 k-points, 8 steps) on 16 vCPUs (AMD EPYC), summing to 6.4 min.", "r²SCAN single point, 6 runs: from 33 s (24 atoms, 100 k-points, cell with vacuum) to 2.7 min (48 atoms, 45 k-points, cell with vacuum) on 16 vCPUs (AMD EPYC), summing to 8.7 min.", "r²SCAN single point, 2 runs (8 atoms): 1.9 min (1,300 k-points) and 2.0 min (1,377 k-points) on 4 vCPUs (AMD EPYC).", "Together these used 6.5 vCPU-hours.", "These runs were for 4 cuts of its faces together."]}}